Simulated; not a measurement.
{"material": "amorphous Al₃O₃N", "defect": "C in place of N", "method": "These results are calculated by density functional theory, in the hybrid HSE06 unless a key names another functional. The film is modelled by 6 periodic cells, with no surface, which were chosen from 12 for a low energy and a wide gap. First the learned potential PET-MAD-S 1.6 quenched them from the melt at about 60 K/ps, with springs to keep hot anions from pairing. r²SCAN then aged each by keeping whichever of over 100 local disturbances lowered it, and r²SCAN+rVV10 relaxed it to zero stress. Plain r²SCAN then relaxed its atoms once more. Each site is a random N atom of a cell. The film only relaxes about the defect, and isn't melted or annealed with it, so an impurity that was there during growth may be bonded otherwise. Our plane-wave PAW DFT code relaxed each charge at fixed volume and spin, first in r²SCAN (500 eV) from distorted starts and from the neighbouring charges' structures, and then in HSE06 (450 eV) from the best of those, at the k-point (¼, ¼, ¼), with Γ too for the band edges. Spin–orbit coupling and zero-point motion are left out. Charged cells have Kumagai and Oba's correction, and vertical levels that of Gake et al., both in our own code, with the film's dielectric constants from perturbation theory in r²SCAN, at Γ in one to three of its cells.", "known_error": "In our tests, mostly on vacancies, H and main-group guests in oxides and nitrides, a site's thermodynamic level in HSE06 moved by 0.05 eV in VASP at the same structures (root mean square), by 0.2 in a cell four times as large, and by 0.2 with 60% more starts, which moved a mean of six sites by 0.1. Most hardly moved, and a few by 1 eV or more. Those starts moved HSE06's vertical levels by 0.4 eV, and formation energies in both HSE06 and r²SCAN by 0.2, apart from two sites in Si₃N₄. Where we compared them, HSE06's gaps of such cells lay from about 1.5 eV under measured ones (SiO₂ and AlN) to about 1 over (Nb₂O₅), so whether a level near an edge is in a real film's gap isn't settled.", "check_against_measurements": "We found no measured level of an identified defect in an amorphous nitride. In HSE06, eleven vertical levels in amorphous oxides were 0.9 eV from measured absorption, photoemission and detrapping energies (root mean square), which misses our bar of 0.6, though an absorption also has the attraction that these leave out. The error in a change was 1.2 eV, against 2.1 for predicting none. HSE06's thermodynamic levels in two silicate glasses failed against redox potentials in melts: under 80% of pairs were in order, and changes were worse than predicting none. A melt compensates each charge and these cells don't, and the errors follow the defect's charge, by about 1 eV for each unit.", "definitions": "A level is the Fermi level at which two relaxed charges are equal in energy, whatever barrier lies between them. A vertical level keeps the atoms of its first charge, and has no attraction between electron and hole. Each method's edges are its own highest filled and lowest empty levels of the same cell with nothing added. They can be tail states, and they and the film's own traps can lie on the miscoordinated atoms that a fast quench leaves. U is the level at which a charge gains an electron less that at which it loses one. It is given only at sites where every carrier is on or beside the defect, so its mean needn't be the difference of the mean levels. A carrier counts as spread if under about half of it lies in a sphere of 15 atoms' volume. So small a cell can't hold a shallow, hydrogen-like state. A state with no unpaired electron is spin-restricted. Each method has its own state of each charge, which is the lowest that it found, except that one with a spread carrier has to be 0.7 eV lower to count, and one with a carrier trapped elsewhere 0.5 eV. Charges that weren't tried can be lower, as the film itself can trap further carriers. A bond is any contact within 0.45 Å of the covalent radii's sum that no third atom bridges at over 80°. Formation energies have the Fermi level at the method's own valence edge, and exchange atoms with graphite and N₂ molecules. They leave out what the glass itself gained, where undoing the defect shows a gain. An atom's spin or share is that in its Voronoi cell.", "charges_tried": ["+2", "+1", "0", "−1"], "site": "1 of 6", "place_angstrom": [10.15, 3.0, 5.73], "bonds_of_the_N_that_was_there_in_r2scan": "Al at 1.79, Al at 1.89, Al at 1.92, Al at 2.00 Å", "the_host_cells_atoms_by_number_of_bonds_in_r2scan": {"Al": {"4": 28, "5": 18, "6": 2}, "N": {"4": 16}, "O": {"3": 42, "4": 6}}, "structure_before_relaxing_made_from_the_r2scan_host": {"lattice_angstrom": [[10.774, 0.157, -0.122], [0.156, 10.521, -0.106], [-0.125, -0.107, 10.393]], "positions_angstrom": {"Al1": [5.99, 8.97, 6.45], "Al2": [10.01, 6.45, 3.83], "Al3": [9.03, 1.43, 5.79], "Al4": [8.91, 4.78, 9.29], "Al5": [5.64, 1.36, 5.29], "Al6": [7.68, 0.82, 0.96], "Al7": [2.91, 2.69, 2.61], "Al8": [1.27, 5.14, 8.08], "Al9": [4.89, 2.21, 9.53], "Al10": [9.44, 9.03, 2.05], "Al11": [3.37, 8.53, 4.75], "Al12": [6.07, 7.65, 3.89], "Al13": [5.68, 3.26, 1.41], "Al14": [7.52, 6.14, 5.97], "Al15": [10.36, 1.23, 1.78], "Al16": [0.39, 3.53, 4.42], "Al17": [7.42, 10.26, 3.69], "Al18": [6.94, 5.5, 3.08], "Al19": [7.24, 8.26, 1.04], "Al20": [1.81, 1.63, 10.02], "Al21": [9.11, 9.63, 8.13], "Al22": [4.69, 8.65, 9.72], "Al23": [5.06, 0.33, 1.96], "Al24": [8.85, 3.89, 2.1], "Al25": [1.78, 0.96, 4.71], "Al26": [5.54, 5.31, 9.24], "Al27": [4.84, 6.03, 6.11], "Al28": [10.25, 7.15, 7.22], "Al29": [6.33, 3.28, 6.9], "Al30": [2.38, 6.76, 10.2], "Al31": [2.74, 8.06, 7.6], "Al32": [7.39, 7.44, 8.73], "Al33": [1.24, 9.18, -0.06], "Al34": [1.91, 7.12, 2.56], "Al35": [1.87, 6.08, 5.5], "Al36": [10.3, 6.59, 0.78], "Al37": [6.49, 0.01, 8.87], "Al38": [3.19, 3.37, 5.77], "Al39": [1.0, 2.23, 6.86], "Al40": [0.38, 3.56, 1.07], "Al41": [0.56, 10.11, 7.22], "Al42": [9.68, 1.63, 9.02], "Al43": [9.36, 4.03, 6.96], "Al44": [2.33, 10.33, 2.22], "Al45": [8.98, 8.81, 5.14], "Al46": [3.57, 0.42, 7.5], "Al47": [3.39, 4.56, 0.68], "Al48": [4.64, 7.42, 1.71], "N49": [1.4, 6.79, 7.15], "N50": [7.06, 8.84, 4.82], "N51": [2.11, 2.83, 4.29], "N52": [2.14, 3.19, 0.93], "N53": [9.74, 4.83, 0.56], "N54": [3.16, 6.29, 1.48], "N55": [6.66, 8.75, 9.76], "N56": [10.15, 5.36, 7.97], "N57": [4.9, 3.92, 10.24], "N58": [5.91, 1.47, 0.71], "N59": [2.81, 8.33, 9.42], "N60": [6.42, 7.02, 2.15], "N61": [4.21, 7.85, 6.32], "N62": [7.74, 9.84, 1.96], "N63": [6.2, 5.98, 4.72], "O64": [4.31, 3.71, 2.37], "O65": [7.42, 9.76, 7.37], "O66": [1.89, 8.7, 1.81], "O67": [4.75, -0.51, 8.6], "O68": [4.79, 9.22, 1.15], "O69": [10.84, 9.83, 8.81], "O70": [1.8, 3.84, 6.99], "O71": [7.35, 5.7, 9.3], "O72": [8.72, 5.33, 3.31], "O73": [2.31, 5.14, 9.49], "O74": [9.72, 8.23, 3.62], "O75": [10.38, 10.09, 1.11], "O76": [4.94, 2.91, 5.73], "O77": [0.61, 7.18, 10.34], "O78": [9.13, 6.86, 5.64], "O79": [7.71, 4.49, 6.58], "O80": [4.86, 6.79, 9.92], "O81": [5.05, 10.56, 6.09], "O82": [8.79, 0.1, 4.65], "O83": [4.45, 8.07, 3.44], "O84": [2.8, 10.04, 4.12], "O85": [5.85, 0.78, 3.61], "O86": [10.16, 8.96, 6.5], "O87": [1.85, 0.24, 0.53], "O88": [3.33, 1.58, 9.03], "O89": [7.06, 4.02, 2.12], "O90": [2.33, 9.75, 7.17], "O91": [3.51, 1.04, 2.34], "O92": [2.07, 7.37, 4.32], "O93": [0.46, 5.27, 4.8], "O94": [2.72, 1.62, 6.4], "O95": [0.7, 1.71, 8.53], "O96": [9.4, 0.74, 7.43], "O97": [7.26, 1.95, 5.84], "O98": [10.54, 3.45, 2.64], "O99": [5.31, 4.86, 7.5], "O100": [0.86, 0.83, 3.06], "O101": [0.33, 6.33, 2.46], "O102": [8.96, 7.67, 1.02], "O103": [6.68, 7.24, 7.11], "O104": [3.39, 5.18, 5.51], "O105": [10.62, 2.14, 0.23], "O106": [0.5, 0.65, 5.9], "O107": [8.19, 0.52, 9.65], "O108": [8.87, 3.16, 8.53], "O109": [6.04, 1.97, 8.24], "O110": [8.69, 1.96, 1.89], "O111": [9.06, 7.84, 8.43], "C112": [10.15, 3.0, 5.73]}}, "gap_in_hse06_ev": 4.67, "gap_in_r2scan_ev": 3.72, "levels": [{"charges": "+2/+1", "above_valence_edge_in_hse06_ev": 0.97, "below_conduction_edge_in_hse06_ev": 3.7, "above_valence_edge_in_r2scan_ev": 0.26}, {"charges": "+1/0", "above_valence_edge_in_hse06_ev": 1.83, "below_conduction_edge_in_hse06_ev": 2.84, "above_valence_edge_in_r2scan_ev": 0.94}, {"charges": "0/−1", "above_valence_edge_in_hse06_ev": 2.24, "below_conduction_edge_in_hse06_ev": 2.43, "above_valence_edge_in_r2scan_ev": 1.63}], "vertical_levels": [{"from_charge": "+2", "to_charge": "+1", "above_valence_edge_in_hse06_ev": 2.45, "below_conduction_edge_in_hse06_ev": 2.21}, {"from_charge": "+1", "to_charge": "0", "above_valence_edge_in_hse06_ev": 5.11, "below_conduction_edge_in_hse06_ev": -0.44, "notes_on_hse06": ["Here it lies within the conduction band."]}, {"from_charge": "0", "to_charge": "+1", "above_valence_edge_in_hse06_ev": -0.38, "below_conduction_edge_in_hse06_ev": 5.05, "notes_on_hse06": ["Here it lies within the valence band."]}, {"from_charge": "0", "to_charge": "−1", "above_valence_edge_in_hse06_ev": 3.66, "below_conduction_edge_in_hse06_ev": 1.01}, {"from_charge": "−1", "to_charge": "0", "above_valence_edge_in_hse06_ev": 0.91, "below_conduction_edge_in_hse06_ev": 3.76}], "u_by_charge_in_hse06_ev": {"+1": 0.86, "0": 0.41}, "states_in_hse06": [{"charge": "+2", "unpaired_electrons": 1, "carriers": "on or beside the defect", "lowest_of_the_charges_tried_at_fermi_levels": "below 0.97 eV", "formation_energy_in_r2scan_ev": 2.93, "correction_included_in_hse06_ev": 0.77, "bonds_of_the_added_C": "O at 1.41, Al at 2.03, Al at 2.07, Al at 2.07 Å", "new_bonds_between_anions": ["O106–C112 at 1.41 Å"], "atoms_with_most_spin": [{"atom": "C112", "spin": 0.6}, {"atom": "O106", "spin": 0.18, "from_the_added_atom_angstrom": 1.4, "bonds": "C at 1.41, Al at 1.85, Al at 2.06 Å"}], "other_minima": [{"uncorrected_energy_over_this_in_hse06_ev": 0.73, "unpaired_electrons": 3, "carriers": "some trapped elsewhere in the film"}], "unpaired_electrons_tried_in_either_method": [1, 3], "starts": {"HSE06": 2, "r²SCAN": 14}, "largest_force_ev_per_angstrom": 0.039, "relaxed_positions_of_atoms_that_moved_over_0.15_angstrom": {"Al1": [6.14, 8.9, 6.37], "Al3": [8.73, 1.26, 5.93], "Al20": [1.71, 1.63, 10.31], "Al25": [1.83, 1.1, 4.82], "Al38": [3.29, 3.55, 5.68], "Al39": [2.15, 2.23, 7.8], "Al41": [0.5, 10.35, 7.38], "Al42": [9.66, 1.52, 9.14], "Al43": [9.46, 3.78, 7.01], "Al44": [2.27, 10.35, 2.36], "Al46": [3.68, -0.04, 7.18], "Al48": [4.6, 7.52, 1.81], "N56": [10.2, 5.23, 7.9], "O69": [10.76, 9.89, 8.93], "O70": [2.08, 3.81, 7.12], "O79": [7.85, 4.34, 6.49], "O80": [4.85, 6.8, 9.58], "O81": [5.18, 10.43, 5.94], "O84": [2.7, 10.08, 4.27], "O88": [3.16, 1.88, 9.19], "O90": [2.17, 9.72, 7.08], "O94": [2.92, 1.43, 6.46], "O95": [0.77, 1.53, 8.59], "O100": [0.86, 0.91, 3.19], "O106": [0.39, 1.21, 5.96], "C112": [10.35, 2.51, 5.63]}}, {"charge": "+1", "unpaired_electrons": 0, "carriers": "on or beside the defect", "lowest_of_the_charges_tried_at_fermi_levels": "above 0.97 eV and below 1.83 eV", "formation_energy_in_r2scan_ev": 3.19, "correction_included_in_hse06_ev": 0.21, "bonds_of_the_added_C": "O at 1.60, Al at 2.01, Al at 2.02, Al at 2.02, Al at 2.16 Å", "new_bonds_between_anions": ["O106–C112 at 1.60 Å"], "other_minima": [{"uncorrected_energy_over_this_in_hse06_ev": 0.77, "unpaired_electrons": 2, "carriers": "some trapped elsewhere in the film"}], "unpaired_electrons_tried_in_either_method": [0, 2], "starts": {"HSE06": 3, "r²SCAN": 15}, "largest_force_ev_per_angstrom": 0.03, "relaxed_positions_of_atoms_that_moved_over_0.15_angstrom": {"Al3": [8.79, 1.33, 5.84], "Al39": [1.28, 2.33, 7.08], "Al41": [0.48, 10.26, 7.33], "Al43": [9.48, 3.82, 7.02], "Al48": [4.61, 7.51, 1.83], "O70": [1.97, 3.91, 7.07], "O79": [7.85, 4.35, 6.49], "O80": [4.85, 6.78, 9.61], "O106": [0.42, 1.1, 5.95], "C112": [10.34, 2.6, 5.66]}}, {"charge": "0", "unpaired_electrons": 1, "carriers": "on or beside the defect", "lowest_of_the_charges_tried_at_fermi_levels": "above 1.83 eV and below 2.24 eV", "formation_energy_in_r2scan_ev": 4.12, "bonds_of_the_added_C": "Al at 1.90, Al at 1.95, Al at 1.97, Al at 2.12 Å", "atoms_with_most_spin": [{"atom": "C112", "spin": 0.63}, {"atom": "O106", "spin": 0.17, "from_the_added_atom_angstrom": 2.3, "bonds": "Al at 1.79, Al at 1.79, Al at 1.91 Å"}], "unpaired_electrons_tried_in_either_method": [1], "starts": {"HSE06": 2, "r²SCAN": 13}, "largest_force_ev_per_angstrom": 0.015, "relaxed_positions_of_atoms_that_moved_over_0.15_angstrom": {"O80": [4.84, 6.78, 9.77]}}, {"charge": "−1", "unpaired_electrons": 0, "lowest_of_the_charges_tried_at_fermi_levels": "above 2.24 eV", "formation_energy_in_r2scan_ev": 5.76, "correction_included_in_hse06_ev": 0.23, "bonds_of_the_added_C": "Al at 1.83, Al at 1.89, Al at 1.92, Al at 2.00 Å", "unpaired_electrons_tried_in_either_method": [0], "starts": {"HSE06": 1, "r²SCAN": 9}, "largest_force_ev_per_angstrom": 0.024, "relaxed_positions_of_atoms_that_moved_over_0.15_angstrom": {"Al6": [7.88, 0.76, 1.01], "Al10": [9.34, 9.13, 2.17], "Al15": [10.34, 1.5, 1.91], "Al33": [1.4, 9.13, -0.19], "N62": [7.55, 9.83, 2.04], "O75": [9.96, 10.44, 1.29], "O110": [8.62, 2.13, 1.91]}}]}